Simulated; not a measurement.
{"molecule": "IrCp(CO)(thf)", "what": "How carbonyl(cyclopentadienyl)(tetrahydrofuran)iridium ionises, takes up an electron and breaks into ions, in the gas", "formula": "C10H13IrO2", "ligands": {"Cp": "cyclopentadienyl", "CO": "carbonyl", "thf": "tetrahydrofuran"}, "about": "Each species is calculated as one molecule in vacuum, in its lowest form found. Molecules are chosen to fill series, and some have never been made.", "series": ["The ions of MCp(CO)(thf), in the gas", "The ions of IrCp(CO)L (L neutral), in the gas", "Ions by the loss of Cp from MCp(CO)(thf), in the gas", "Ions by the loss of Cp from IrCp(CO)L (L neutral), in the gas", "Ions by the loss of CO from MCp(CO)(thf), in the gas", "Ions by the loss of CO from IrCp(CO)L (L neutral), in the gas", "Ions by the loss of thf from MCp(CO)(thf), in the gas", "Ions by the loss of L from IrCp(CO)L (L neutral), in the gas"], "method": {"program": "PySCF 2.15.1, with density fitting. Our own code converges most of its orbitals, by direct minimisation, moves the atoms, and does some of its sums in a faster order.", "structures": "Relaxed in ωB97X-D3(BJ) and def2-TZVP (def2-SVP on C and H past 12 atoms), with core potentials beyond Kr, and with diffuse s and p functions for an anion. Differences of its forces gave the harmonic vibrations. Hirshfeld's charges and spins rest on spherical, spin-restricted Hartree–Fock atoms in their ground configurations, with fractional fillings.", "search": "A neutral's shapes, conformers and spins were searched with the learned potential OrbMol-v2, and then with DFT. Each ion was relaxed in its likely spins, first in def2-SVP, from the neutral's structure, from forms that the potential proposed and, with up to 8 atoms, from stretched and bent ones. It's the lowest form that any start reached, even if its bonds changed. Other isomers weren't searched for, and may lie lower.", "energies": "Differences of single points on those structures, with all electrons and scalar relativity (X2C), in x2c-TZVPPall with diffuse s, p and d functions (on H, x2c-TZVPall with a diffuse s). Each electronic state is the lowest found in ωB97X-D3(BJ), and the other methods start from it. Open shells are unrestricted, and so is a singlet where that was found to lower it. The main method is ωB97M-V, whose VV10 term is added after convergence, and B2GP-PLYP is a double hybrid. Each species has the spin that is lowest in ωB97M-V, unless all three other functionals put another lower. PBE0, and r²SCAN more so, tend to spread a hole or an extra electron too widely, which makes such ions too stable. An anion counts only if it holds its electron, in ωB97M-V and at its own structure, since the energy of one that doesn't depends on the basis.", "shared_terms": "Every method's value includes the same spin–orbit shift, from two-component X2C with Boettger's screening, in a split-valence basis, with 30% exact and 70% non-collinear Slater exchange, whose spin part is scaled where a transition metal's spin would otherwise change. In tests that scaling itself lowered a state by up to 0.14 eV (2% of an ionisation energy), and which states had it isn't recorded. The shift can also miss much of a degenerate level's lowering, which matters most in small radicals of heavy metals. Adiabatic values and thresholds are for 0 K, with the same unscaled zero-point energies. Vertical ones have none. An affinity is positive where the anion lies below the neutral.", "neutrals_whose_search_was_refined_in_PBE0-D3(BJ)_in_dft": ["IrCp(CO)(thf)", "Cp", "IrCp(thf)", "CO", "IrCp(CO)", "THF"]}, "checks_against_measurements": ["On 24 measured vertical ionisation energies of transition metals' compounds (d⁰ and d¹⁰ halides and oxides, metallocenes and two carbonyls), ωB97M-V is off by a mean of 0.22 eV (2.3%), which passes the limit of 5% that was set beforehand, as do its trends. It had no case like this one, so this counts as unchecked.", "On 23 measured adiabatic ionisation energies of transition metals' compounds (small oxides, carbonyls, Cp compounds and three monofluorides), ωB97M-V is off by a mean of 0.22 eV (2.9%), which passes the limit of 5% that was set beforehand, as do its trends. It had no case like this one, so this counts as unchecked.", "On 36 measured adiabatic electron affinities of transition metals' compounds (mostly oxides and carbonyls, with only two halides), ωB97M-V is off by a mean of 0.20 eV (9.8%), which passes the limit of 12% that was set beforehand, as do its trends. It had no case like this one, so this counts as unchecked.", "On 14 measured vertical detachment energies (two thirds of them of metal halides' closed-shell anions), ωB97M-V is off by a mean of 0.13 eV (2.7%), but that is too few to judge. It gave no value for 1 more. Its mean signed error is -2.0%, and its largest is 0.22 eV. Its differences between related molecules are 17% off, and 5 of the 5 that are clearly not zero have the right sign. The other methods' mean errors are PBE0-D3(BJ) 11.1% on 14, r²SCAN-D4 15.0% on 14, B2GP-PLYP-D3(BJ) 5.4% on 14, CCSD(T) 1.2% on 14.", "On 16 measured thresholds of dissociative ionisation (of halomethanes, three hydrides and three carbonyls), ωB97M-V is off by a mean of 0.25 eV (2.1%), which passes the limit of 3% that was set beforehand, as do its trends. It had no case like this one, so this counts as unchecked.", "Vertical affinities and the other thresholds have no check of their own."], "check_of_the_search": "120 of these molecules, of up to 25 atoms, were drawn at random and calculated again from other starts, with twice the search. Of 63 main-group ones, 59 kept their ionisation energies and adiabatic affinity within 0.05 eV (about 0.5% of an ionisation energy), and in 1 a value changed by over 0.2 eV or only one search found the ion. Of 57 with a transition metal, 54 kept their ionisation energies and adiabatic affinity within 0.05 eV (about 0.5% of an ionisation energy), and in none a value changed by over 0.2 eV or only one search found the ion.", "check_in_a_second_code": "Psi4 1.11 repeated ωB97M-V's single points for 56 small molecules drawn at random, from its own first guess and with no search for the electronic state. Of 99 adiabatic ionisation energies and affinities, 88 agree within 0.02 eV (about 0.2% of an ionisation energy, or 1% of an affinity), and 9 differ by over 0.1 eV. In 8 of those Psi4's total energies are the higher, as they would be if it stopped in a higher state. The median difference is 0.3 meV. ", "doubts": ["Some of these results are doubtful; see the notes after them."], "ionisation": {"vertical_ionisation_energy": {"eV": {"ωB97M-V": 6.11, "PBE0-D3(BJ)": 6.06, "r²SCAN-D4": 6.02, "B2GP-PLYP-D3(BJ)": 6.17}, "agreement": "They agree on its sign, and span 0.15 eV (2% of ωB97M-V's).", "of_which_eV": {"spin–orbit": -0.03}}, "adiabatic_ionisation_energy": {"eV": {"ωB97M-V": 5.82, "PBE0-D3(BJ)": 5.82, "r²SCAN-D4": 5.84, "B2GP-PLYP-D3(BJ)": 5.96}, "agreement": "They agree on its sign, and span 0.14 eV (2% of ωB97M-V's).", "of_which_eV": {"zero-point": 0.02, "spin–orbit": -0.01}}, "the_ion's_relaxation_from_the_neutral's_structure_in_ωB97M-V_eV": -0.34, "the_orbital_that_is_emptied_in_ωB97M-V": {"percent_on": {"C 2p": 46, "Ir 5d": 43, "O 2p": 6}, "rms_radius_Å": 2.0, "without_that_electron_it_is_a": "doublet"}}, "attachment": {"adiabatic_electron_affinity": {"the_ion_is": "loosely held pieces", "eV": {"ωB97M-V": 0.78, "PBE0-D3(BJ)": 0.87, "r²SCAN-D4": 0.95, "B2GP-PLYP-D3(BJ)": 0.82}, "agreement": "They agree on its sign, and span 0.17 eV (22% of ωB97M-V's).", "of_which_eV": {"zero-point": 0.1, "spin–orbit": 0.01}}, "anion's_vertical_detachment_energy": {"the_ion_is": "loosely held pieces", "eV": {"ωB97M-V": 2.03, "PBE0-D3(BJ)": 2.0, "r²SCAN-D4": 1.99, "B2GP-PLYP-D3(BJ)": 2.25}, "agreement": "They agree on its sign, and span 0.26 eV (13% of ωB97M-V's).", "of_which_eV": {"spin–orbit": -0.05}}, "the_extra_electron's_orbital_in_the_relaxed_anion_in_ωB97M-V": {"percent_on": {"Ir 5d": 53, "C 2p": 37, "O 2p": 7}, "rms_radius_Å": 1.9, "without_that_electron_it_is_a": "triplet"}, "notes": ["At the neutral's structure, IrCp(CO)(thf)⁻ isn't bound in these calculations, so no vertical affinity is given.", "IrCp(CO)(thf)⁻ has 1 stretched or broken Ir–O bond (4.88 Å). Without the long bond, its pieces are C6H5IrO (Hirshfeld charge -0.88) and C4H8O (Hirshfeld charge -0.13).", "A spectrum is unlikely to show the adiabatic value, since that form is so unlike the neutral, and a barrier may lie between them.", "With its dipole of 4.5 D in ωB97M-V, the neutral may hold an electron very weakly at its own structure, farther out than these bases reach."]}, "breaking": {"a_threshold_is": "The least energy that an electron has to bring, for two parts at rest in their lowest forms. An ion can appear later than that, since no barrier or rate of breaking is calculated, and attachment happens only at the molecule's resonances, which aren't calculated either. A negative threshold means that the step gives out energy. To break a bond into neutrals or an ion pair, an electron usually has to excite the molecule first, which can take several eV more than the energy given. Only the breaks that are listed were calculated, and another, such as one within a ligand or the loss of H2 or HX, may need less.", "breaks": [{"parts": [{"species": "Ir(CO)(thf)", "name": "carbonyl(tetrahydrofuran)iridium", "spins": {"Ir(CO)(thf)": "doublet", "Ir(CO)(thf)⁺": "triplet", "Ir(CO)(thf)⁻": "singlet"}, "in_ωB97M-V_eV": {"adiabatic ionisation energy": 7.1, "adiabatic electron affinity": 0.3}}, {"species": "Cp", "name": "cyclopentadienyl radical", "spins": {"Cp": "doublet", "Cp⁺": "triplet", "Cp⁻": "singlet"}, "in_ωB97M-V_eV": {"adiabatic ionisation energy": 8.32, "adiabatic electron affinity": 1.78}}], "thresholds": [{"bond dissociation energy at 0 K": "IrCp(CO)(thf) → Ir(CO)(thf) + Cp", "eV": {"ωB97M-V": 2.88, "PBE0-D3(BJ)": 2.85, "r²SCAN-D4": 2.76, "B2GP-PLYP-D3(BJ)": 3.04}, "agreement": "They agree on its sign, and span 0.28 eV (10% of ωB97M-V's).", "of_which_eV": {"zero-point": -0.18, "spin–orbit": -0.19}}, {"dissociative ionisation": "e⁻ + IrCp(CO)(thf) → Ir(CO)(thf)⁺ + Cp + 2 e⁻", "eV": {"ωB97M-V": 9.98, "PBE0-D3(BJ)": 10.03, "r²SCAN-D4": 10.07, "B2GP-PLYP-D3(BJ)": 10.46}, "agreement": "They agree on its sign, and span 0.48 eV (5% of ωB97M-V's).", "of_which_eV": {"zero-point": -0.18, "spin–orbit": -0.24}, "dissociation_energy_of_IrCp(CO)(thf)⁺_into_these_in_ωB97M-V_eV": 4.17}, {"dissociative ionisation": "e⁻ + IrCp(CO)(thf) → Ir(CO)(thf) + Cp⁺ + 2 e⁻", "eV": {"ωB97M-V": 11.2, "PBE0-D3(BJ)": 11.1, "r²SCAN-D4": 10.96, "B2GP-PLYP-D3(BJ)": 11.23}, "agreement": "They agree on its sign, and span 0.27 eV (2% of ωB97M-V's).", "of_which_eV": {"zero-point": -0.1, "spin–orbit": -0.19}, "dissociation_energy_of_IrCp(CO)(thf)⁺_into_these_in_ωB97M-V_eV": 5.38}, {"dissociative attachment": "e⁻ + IrCp(CO)(thf) → Ir(CO)(thf)⁻ + Cp", "eV": {"ωB97M-V": 2.58, "PBE0-D3(BJ)": 2.29, "r²SCAN-D4": 2.07, "B2GP-PLYP-D3(BJ)": 2.14}, "agreement": "They agree on its sign, and span 0.51 eV (20% of ωB97M-V's).", "of_which_eV": {"zero-point": -0.2, "spin–orbit": 0.14}, "dissociation_energy_of_IrCp(CO)(thf)⁻_into_these_in_ωB97M-V_eV": 3.36}, {"dissociative attachment": "e⁻ + IrCp(CO)(thf) → Ir(CO)(thf) + Cp⁻", "eV": {"ωB97M-V": 1.1, "PBE0-D3(BJ)": 1.12, "r²SCAN-D4": 1.07, "B2GP-PLYP-D3(BJ)": 1.2}, "agreement": "They agree on its sign, and span 0.13 eV (12% of ωB97M-V's).", "of_which_eV": {"zero-point": -0.18, "spin–orbit": -0.19}, "dissociation_energy_of_IrCp(CO)(thf)⁻_into_these_in_ωB97M-V_eV": 1.88}, {"ion pair": "e⁻ + IrCp(CO)(thf) → Ir(CO)(thf)⁺ + Cp⁻ + e⁻", "eV": {"ωB97M-V": 8.2, "PBE0-D3(BJ)": 8.3, "r²SCAN-D4": 8.38, "B2GP-PLYP-D3(BJ)": 8.62}, "agreement": "They agree on its sign, and span 0.42 eV (5% of ωB97M-V's).", "of_which_eV": {"zero-point": -0.18, "spin–orbit": -0.24}}]}, {"parts": [{"species": "IrCp(thf)", "name": "(cyclopentadienyl)(tetrahydrofuran)iridium", "spins": {"IrCp(thf)": "triplet", "IrCp(thf)⁺": "doublet", "IrCp(thf)⁻": "quartet"}, "in_ωB97M-V_eV": {"adiabatic ionisation energy": 5.3, "adiabatic electron affinity, to IrCp(thf)⁻ (as loosely held pieces)": 0.21}, "notes": ["IrCp(thf)⁻ has 1 stretched or broken Ir–O bond (4.50 Å). Without the long bond, its pieces are C5H5Ir (Hirshfeld charge -0.82) and C4H8O (Hirshfeld charge -0.18)."]}, {"species": "CO", "name": "carbon monoxide", "spins": {"CO": "singlet", "CO⁺": "doublet"}, "in_ωB97M-V_eV": {"adiabatic ionisation energy": 14.21}, "notes": ["No form of CO⁻ was found that holds its electron and lies less than 1 eV above CO, in ωB97X-D3(BJ) and without zero-point energy."]}], "thresholds": [{"bond dissociation energy at 0 K": "IrCp(CO)(thf) → IrCp(thf) + CO", "eV": {"ωB97M-V": 2.7, "PBE0-D3(BJ)": 3.03, "r²SCAN-D4": 3.14, "B2GP-PLYP-D3(BJ)": 3.17}, "agreement": "They agree on its sign, and span 0.47 eV (17% of ωB97M-V's).", "of_which_eV": {"zero-point": -0.13, "spin–orbit": -0.04}}, {"dissociative ionisation": "e⁻ + IrCp(CO)(thf) → IrCp(thf)⁺ + CO + 2 e⁻", "eV": {"ωB97M-V": 8.0, "PBE0-D3(BJ)": 8.29, "r²SCAN-D4": 8.41, "B2GP-PLYP-D3(BJ)": 8.33}, "agreement": "They agree on its sign, and span 0.41 eV (5% of ωB97M-V's).", "of_which_eV": {"zero-point": -0.09, "spin–orbit": -0.05}, "dissociation_energy_of_IrCp(CO)(thf)⁺_into_these_in_ωB97M-V_eV": 2.19}, {"dissociative ionisation": "e⁻ + IrCp(CO)(thf) → IrCp(thf) + CO⁺ + 2 e⁻", "eV": {"ωB97M-V": 16.91, "PBE0-D3(BJ)": 17.01, "r²SCAN-D4": 16.97, "B2GP-PLYP-D3(BJ)": 17.2}, "agreement": "They agree on its sign, and span 0.29 eV (2% of ωB97M-V's).", "of_which_eV": {"zero-point": -0.13, "spin–orbit": -0.04}, "dissociation_energy_of_IrCp(CO)(thf)⁺_into_these_in_ωB97M-V_eV": 11.1}, {"dissociative attachment": "e⁻ + IrCp(CO)(thf) → IrCp(thf)⁻ (as loosely held pieces) + CO", "eV": {"ωB97M-V": 2.49, "PBE0-D3(BJ)": 2.75, "r²SCAN-D4": 2.81, "B2GP-PLYP-D3(BJ)": 3.0}, "agreement": "They agree on its sign, and span 0.51 eV (20% of ωB97M-V's).", "of_which_eV": {"zero-point": -0.2, "spin–orbit": -0.04}, "dissociation_energy_of_IrCp(CO)(thf)⁻_into_these_in_ωB97M-V_eV": 3.27}, {"ion pair": "e⁻ + IrCp(CO)(thf) → IrCp(thf)⁻ (as loosely held pieces) + CO⁺ + e⁻", "eV": {"ωB97M-V": 16.7, "PBE0-D3(BJ)": 16.73, "r²SCAN-D4": 16.64, "B2GP-PLYP-D3(BJ)": 17.03}, "agreement": "They agree on its sign, and span 0.39 eV (2% of ωB97M-V's).", "of_which_eV": {"zero-point": -0.19, "spin–orbit": -0.04}}]}, {"parts": [{"species": "IrCp(CO)", "name": "carbonyl(cyclopentadienyl)iridium", "spins": {"IrCp(CO)": "triplet", "IrCp(CO)⁺": "doublet", "IrCp(CO)⁻": "doublet"}, "in_ωB97M-V_eV": {"adiabatic ionisation energy": 6.87, "adiabatic electron affinity": 1.53}}, {"species": "THF", "name": "tetrahydrofuran", "spins": {"THF": "singlet", "THF⁺": "doublet"}, "in_ωB97M-V_eV": {"adiabatic ionisation energy": 9.22}, "notes": ["No form of THF⁻ was found that holds its electron and lies less than 1 eV above THF, in ωB97X-D3(BJ) and without zero-point energy."]}], "thresholds": [{"bond dissociation energy at 0 K": "IrCp(CO)(thf) → IrCp(CO) + THF", "eV": {"ωB97M-V": 1.16, "PBE0-D3(BJ)": 1.09, "r²SCAN-D4": 1.06, "B2GP-PLYP-D3(BJ)": 1.39}, "agreement": "They agree on its sign, and span 0.33 eV (28% of ωB97M-V's).", "of_which_eV": {"zero-point": -0.08, "spin–orbit": -0.02}}, {"dissociative ionisation": "e⁻ + IrCp(CO)(thf) → IrCp(CO)⁺ + THF + 2 e⁻", "eV": {"ωB97M-V": 8.04, "PBE0-D3(BJ)": 8.02, "r²SCAN-D4": 8.14, "B2GP-PLYP-D3(BJ)": 8.28}, "agreement": "They agree on its sign, and span 0.26 eV (3% of ωB97M-V's).", "of_which_eV": {"zero-point": -0.06, "spin–orbit": -0.02}, "dissociation_energy_of_IrCp(CO)(thf)⁺_into_these_in_ωB97M-V_eV": 2.22}, {"dissociative ionisation": "e⁻ + IrCp(CO)(thf) → IrCp(CO) + THF⁺ + 2 e⁻", "eV": {"ωB97M-V": 10.38, "PBE0-D3(BJ)": 10.14, "r²SCAN-D4": 9.98, "B2GP-PLYP-D3(BJ)": 10.72}, "agreement": "They agree on its sign, and span 0.74 eV (7% of ωB97M-V's).", "of_which_eV": {"zero-point": -0.17, "spin–orbit": -0.02}, "dissociation_energy_of_IrCp(CO)(thf)⁺_into_these_in_ωB97M-V_eV": 4.57}, {"dissociative attachment": "e⁻ + IrCp(CO)(thf) → IrCp(CO)⁻ + THF", "eV": {"ωB97M-V": -0.37, "PBE0-D3(BJ)": -0.47, "r²SCAN-D4": -0.55, "B2GP-PLYP-D3(BJ)": -0.42}, "agreement": "They agree on its sign, and span 0.18 eV (49% of ωB97M-V's).", "of_which_eV": {"zero-point": -0.13, "spin–orbit": 0.01}, "dissociation_energy_of_IrCp(CO)(thf)⁻_into_these_in_ωB97M-V_eV": 0.41}, {"ion pair": "e⁻ + IrCp(CO)(thf) → IrCp(CO)⁻ + THF⁺ + e⁻", "eV": {"ωB97M-V": 8.85, "PBE0-D3(BJ)": 8.58, "r²SCAN-D4": 8.37, "B2GP-PLYP-D3(BJ)": 8.9}, "agreement": "They agree on its sign, and span 0.53 eV (6% of ωB97M-V's).", "of_which_eV": {"zero-point": -0.22, "spin–orbit": 0.01}}]}], "notes": ["In ωB97M-V the lowest dissociative ionisation here is e⁻ + IrCp(CO)(thf) → IrCp(thf)⁺ + CO + 2 e⁻, at 8.00 eV. Another is lower in PBE0-D3(BJ), r²SCAN-D4 and B2GP-PLYP-D3(BJ).", "In ωB97M-V the lowest dissociative attachment here is e⁻ + IrCp(CO)(thf) → IrCp(CO)⁻ + THF, at -0.37 eV. It's the lowest in the other methods too."]}, "structures": [{"species": "IrCp(CO)(thf)", "spin": "singlet", "in_ωB97X-D3(BJ)": {"parts": [{"part": "Ir", "count": 1, "Hirshfeld_charge_e": 0.01}, {"part": "Cp", "count": 1, "distances_Å": {"Ir–C": [2.168, 2.171, 2.28, 2.308, 2.308]}, "Hirshfeld_charge_e": -0.07}, {"part": "CO", "count": 1, "distances_Å": {"Ir–C": 1.822}, "Hirshfeld_charge_e": -0.18}, {"part": "thf", "count": 1, "distances_Å": {"Ir–O": 2.147}, "Hirshfeld_charge_e": 0.23}], "angles_degrees": {"C–Ir–Cp": [139], "C–Ir–O": [91], "Cp–Ir–O": [130]}, "zero_point_energy_eV": 5.808, "atoms_Å": "Ir 0.000 0.000 0.000; C 1.390 1.370 1.233; C 1.177 0.087 1.823; C -0.233 -0.033 2.155; C -0.889 1.178 1.774; C 0.100 1.981 1.124; H 2.339 1.790 0.905; H 1.945 -0.647 2.060; H -0.687 -0.871 2.682; H -1.937 1.428 1.920; H -0.092 2.948 0.655; C -0.025 -1.709 -0.632; O -0.046 -2.793 -1.057; C -0.264 1.218 -4.228; C -1.770 1.095 -3.887; C -1.792 0.450 -2.499; O -0.503 0.772 -1.940; C 0.447 0.620 -3.012; H 0.006 0.680 -5.148; H 0.019 2.272 -4.364; H -2.247 2.086 -3.864; H -2.318 0.480 -4.616; H -2.548 0.843 -1.809; H -1.886 -0.648 -2.547; H 1.364 1.135 -2.703; H 0.663 -0.454 -3.137"}}, {"species": "IrCp(CO)(thf)⁺", "spin": "doublet", "⟨S²⟩_in_ωB97M-V": 0.76, "starts_relaxed": {"by the learned potential": 32, "by DFT": 2}, "in_ωB97X-D3(BJ)": {"parts": [{"part": "Ir", "count": 1, "Hirshfeld_charge_e": 0.21, "Hirshfeld_spin": 0.58}, {"part": "Cp", "count": 1, "distances_Å": {"Ir–C": [2.163, 2.165, 2.23, 2.25, 2.251]}, "Hirshfeld_charge_e": 0.33, "Hirshfeld_spin": 0.27}, {"part": "CO", "count": 1, "distances_Å": {"Ir–C": 1.895}, "Hirshfeld_charge_e": 0.07, "Hirshfeld_spin": 0.1}, {"part": "thf", "count": 1, "distances_Å": {"Ir–O": 2.081}, "Hirshfeld_charge_e": 0.38, "Hirshfeld_spin": 0.06}], "angles_degrees": {"C–Ir–Cp": [130], "C–Ir–O": [94], "Cp–Ir–O": [136]}, "zero_point_energy_eV": 5.833, "atoms_Å": "Ir 0.000 0.000 0.000; C -0.337 -0.362 2.108; C -0.495 1.047 1.931; C 0.744 1.552 1.418; C 1.704 0.490 1.385; C 1.026 -0.707 1.769; H -1.094 -1.050 2.482; H -1.406 1.618 2.105; H 0.945 2.592 1.160; H 2.746 0.567 1.073; H 1.469 -1.700 1.842; C -0.589 -1.639 -0.747; O -0.934 -2.657 -1.118; C -0.240 1.619 -4.067; C -0.639 2.849 -3.244; C -0.103 2.515 -1.862; O -0.198 1.057 -1.782; C -0.478 0.474 -3.099; H -0.833 1.506 -4.985; H 0.823 1.668 -4.351; H -0.212 3.783 -3.633; H -1.734 2.959 -3.215; H 0.958 2.782 -1.738; H -0.696 2.928 -1.035; H 0.198 -0.380 -3.231; H -1.524 0.131 -3.089"}}, {"species": "IrCp(CO)(thf)⁻", "spin": "doublet", "⟨S²⟩_in_ωB97M-V": 0.76, "starts_relaxed": {"by the learned potential": 20, "by DFT": 2}, "in_ωB97X-D3(BJ)": {"parts": [{"part": "Ir", "count": 1, "Hirshfeld_charge_e": -0.11, "Hirshfeld_spin": 0.69}, {"part": "Cp", "count": 1, "distances_Å": {"Ir–C": [2.257, 2.262, 2.314, 2.323, 2.332]}, "Hirshfeld_charge_e": -0.41, "Hirshfeld_spin": 0.15}, {"part": "CO", "count": 1, "distances_Å": {"Ir–C": 1.799}, "Hirshfeld_charge_e": -0.35, "Hirshfeld_spin": 0.14}, {"part": "thf", "count": 1, "distances_Å": {"Ir–O": 4.878}, "Hirshfeld_charge_e": -0.13, "Hirshfeld_spin": 0.02}], "angles_degrees": {"C–Ir–Cp": [154], "C–Ir–O": [73], "Cp–Ir–O": [116]}, "zero_point_energy_eV": 5.71, "atoms_Å": "Ir 0.000 0.000 0.000; C -0.102 0.613 2.248; C -0.778 -0.628 2.029; C -1.899 -0.383 1.157; C -1.918 1.011 0.836; C -0.782 1.605 1.472; H 0.776 0.771 2.873; H -0.518 -1.587 2.477; H -2.636 -1.124 0.846; H -2.656 1.526 0.222; H -0.498 2.656 1.403; C 0.706 -1.135 -1.204; O 1.161 -1.879 -2.006; C -1.934 -1.032 -3.623; C -2.866 -0.190 -2.722; C -2.479 1.259 -3.063; O -1.855 1.208 -4.347; C -1.056 0.025 -4.306; H -1.323 -1.738 -3.045; H -2.512 -1.596 -4.374; H -3.927 -0.387 -2.948; H -2.677 -0.394 -1.659; H -3.334 1.951 -3.133; H -1.760 1.633 -2.311; H -0.768 -0.225 -5.339; H -0.145 0.204 -3.706"}}], "notes_on_the_results": {"doubts": ["ωB97M-V lies 0.33 eV outside the other functionals' range for IrCp(CO)(thf) → IrCp(thf) + CO, so the main value is unsure. In smaller compounds of transition metals where it did so, CCSD(T) usually lay towards the others.", "The methods disagree on the spin of IrCp(thf): the singlet is lower in B2GP-PLYP-D3(BJ), by up to 0.04 eV. The relaxed IrCp(thf) is taken as the triplet in every method.", "The methods disagree on the spin of IrCp(thf)⁻: the doublet is lower in B2GP-PLYP-D3(BJ), by up to 0.16 eV. The relaxed IrCp(thf)⁻ is taken as the quartet in every method.", "The singlet of IrCp(CO) lies too close to its triplet to be sure of its spin."]}, "run_times": ["ωB97X-D3(BJ) relaxations of a neutral species, with its vibrations, and its single points in four functionals and with spin–orbit coupling, and its ions at that structure, its Hartree–Fock orbitals and its dipole in small fields, in PySCF, 2 runs (24 to 26 atoms): 2,262 to 2,634 s each on 16 vCPUs (AMD EPYC, Intel Xeon).", "search over the ions' shapes, conformers and spins, with the learned potential OrbMol-v2, 6 runs (10 to 26 atoms): 28 to 248 s each on 4 vCPUs (AMD EPYC).", "ωB97X-D3(BJ) relaxations of a cation, with its vibrations, and its single points in four functionals and with spin–orbit coupling, in PySCF, 2 runs (24 to 26 atoms): 1,381 to 3,051 s each on 16 vCPUs (AMD EPYC).", "ωB97X-D3(BJ) relaxations of an anion, with its vibrations, and its single points in four functionals and with spin–orbit coupling, in PySCF, 2 runs (24 to 26 atoms): 3,502 to 4,785 s each on 16 vCPUs (AMD EPYC).", "search over shapes, conformers and spins, with the learned potential OrbMol-v2 (16 atoms): 28 s on 4 vCPUs (AMD EPYC).", "ωB97X-D3(BJ) relaxations of a neutral species, with its vibrations, and its single points in four functionals and with spin–orbit coupling, and its ions at that structure, its Hartree–Fock orbitals and its dipole in small fields, in PySCF, 2 runs (13 to 16 atoms): 1,373 to 2,103 s each on 8 vCPUs (AMD EPYC).", "ωB97X-D3(BJ) relaxations of a cation, with its vibrations, and its single points in four functionals and with spin–orbit coupling, in PySCF, 2 runs (13 to 16 atoms): 935 to 1,162 s each on 8 vCPUs (AMD EPYC).", "ωB97X-D3(BJ) relaxations of an anion, with its vibrations, and its single points in four functionals and with spin–orbit coupling, in PySCF, 2 runs (13 to 16 atoms): 1,116 to 1,536 s each on 8 vCPUs (AMD EPYC, Intel Xeon).", "ωB97X-D3(BJ) relaxations of a neutral species, with its vibrations, and its single points in four functionals and with spin–orbit coupling, and its ions at that structure, its Hartree–Fock orbitals and its dipole in small fields, in PySCF, 3 runs (2 to 13 atoms): 21 to 519 s each on 4 vCPUs (AMD EPYC).", "ωB97X-D3(BJ) relaxations of a cation, with its vibrations, and its single points in four functionals and with spin–orbit coupling, in PySCF, 3 runs (2 to 13 atoms): 26 to 537 s each on 4 vCPUs (AMD EPYC).", "ωB97X-D3(BJ) relaxations of an anion, with its vibrations, and its single points in four functionals and with spin–orbit coupling, in PySCF (10 atoms): 441 s on 4 vCPUs (AMD EPYC).", "ωB97X-D3(BJ) relaxations of an anion, in PySCF, 2 runs (2 to 13 atoms): 14 to 40 s each on 4 vCPUs (AMD EPYC, Intel Xeon)."]}